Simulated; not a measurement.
{"formula": "VPd12Cu3", "space_group": "P4/mmm", "property": "orbital make-up of the electronic states", "method": {"name": "r²SCAN, with Löwdin's projections of the states", "program": "our DFT code", "known_error": "In our tests on 61 crystals, our DFT code and VASP agreed within 0.05 eV on a centre and 1 point on a share nine times in ten, but another choice of orbitals often changes a share by 10 to 60% of itself, and typically moves a centre by 0.1 eV, or by 0.3 for an early metal's d and 0.7 for a metal's p."}, "notes": ["Our DFT code projects the states on free atoms' orbitals, made orthogonal by Löwdin's method, and our own script averages over energy, so counts and shares are approximate.", "A shell's centre is the mean energy of the middle 80% of its filled states, over all its element's atoms, and its marks are the means around their 10% and 90% points. Its count includes its share of the bonds, so a formally empty shell has one too.", "Energies are from the Fermi level, and states are counted down to −12 eV, or −17 for V 3d. A shell may have gaps between its marks, so its centre is a mean and needn't be a level. Weight in a distant band can pull a mark far out, and the centre too.", "Densities of states are of both spins, and are converged to about 5%, except beside narrow peaks and in dips. Those at the Fermi level are averaged over about 0.1 eV, so beside a steep edge they take in its tail.", "The rest of the states lies in shells that aren't named, such as most elements' outer s, or in no orbital, as between the atoms. Most metals' empty p shells aren't projected on, so their neighbours' counts and shares take in part of that weight.", "The remaining notes are on the crystal's structure and ground state.", "r²SCAN can give a metal moments that are too large, or that the real one lacks, and can choose the wrong order."], "values": {"filled_shells": {"V 3d": {"electrons_per_atom": 3.7, "centre_eV": -2.12, "lower_mark_eV": -4.8, "upper_mark_eV": -0.2}, "Pd 4d": {"electrons_per_atom": 9.3, "centre_eV": -2.78, "lower_mark_eV": -4.8, "upper_mark_eV": -0.7}, "Cu 3d": {"electrons_per_atom": 9.8, "centre_eV": -2.03, "lower_mark_eV": -3.7, "upper_mark_eV": -0.8}}, "states_at_the_fermi_level_per_eV_per_atom": 0.98, "mean_states_per_eV_per_atom_in_ranges_from_the_fermi_level": {"−1.5 to 0 eV": 1.66, "−0.3 to 0 eV": 1.21, "0 to 0.3 eV": 0.8, "0 to 1.5 eV": 0.51}, "shares_at_the_fermi_level_percent": {"Pd 4d": 81, "V 3d": 8, "Cu 3d": 3, "the rest": 8}, "states_at_the_fermi_level_per_eV_per_atom_of_its_element": {"V 3d": 1.3, "Pd 4d": 1.06, "Cu 3d": 0.16}}, "structure": {"cell": {"a": 3.846, "c": 15.394}, "sites": [["V", "1a", 0, 0, 0], ["Pd", "1c", 0.5, 0.5, 0], ["Pd", "1d", 0.5, 0.5, 0.5], ["Pd", "2h", 0.5, 0.5, 0.2506], ["Pd", "4i", 0, 0.5, 0.1246], ["Pd", "4i", 0, 0.5, 0.376], ["Cu", "1b", 0, 0, 0.5], ["Cu", "2g", 0, 0, 0.2522]], "relaxed_in": "r²SCAN", "starting_structure": "a calculated one from the Alexandria database"}, "ground_state": {"method": "r²SCAN", "program": "our DFT code", "energy_above_hull_meV_per_atom": 21, "magnetic_order": "antiferromagnetic"}, "notes_on_the_results": {"notes": ["Within 1.5 eV of the Fermi level the density of states, per eV and atom and averaged over about 0.1 eV, is highest (2.27) at −0.70 eV. Within 1.5 eV of the Fermi level it is lowest (0.29) at +0.85 eV."]}, "run_times": {"this_property": ["Our DFT code, r²SCAN single point with density of states (32 atoms, 147 k-points, 720-point k-mesh for the density of states, spin-polarised): 1.9 min on 16 vCPUs (AMD EPYC)."]}}